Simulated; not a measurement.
{"property": "adsorption energy", "adsorbate": "BCl3", "adsorbate_name": "boron trichloride", "adsorbate_formula": "BCl3", "surface": "bare MgO(100)", "series": ["Adsorption of chlorinating gases on bare MgO(100), changing the gas", "Adsorption of BCl3 on bare oxides, changing the oxide"], "definition": "The energy of the slab with one adsorbate, less those of the relaxed clean slab and the free adsorbate, so that a negative one means binding. It has no zero-point, thermal or spin–orbit term.", "method": "Plane-wave PAW DFT, with a dipole correction and Gaussian smearing of 0.01 eV, extrapolated to none. r²SCAN+rVV10 relaxed the slabs at a cutoff of 570 eV with the Γ point. rev-vdW-DF2, RPBE-D3, HSE06-D3 and ωB97M-V are self-consistent single points on those structures, at 510 eV (570 for ωB97M-V). D3 is the dftd3 library's, with zero damping for RPBE and Becke–Johnson damping for HSE06. The free adsorbate is in a box, at Γ. The DFT code's cutoffs are the middle of a smooth edge, and its single points have its search for lower electronic states. The slab's runs have no spin, and that with the adsorbate was tested for a magnetic state.", "slab": "The slab was cut from the bulk crystal, with 3 planes, of which the lowest is held. Its back is bare and relaxed. Its cell has 48 Mg and 48 O, and one adsorbate on one side, which is 0.71 per nm².", "search": "The learned potential PET-MAD with D3 and another learned potential proposed poses from 208 starts and 48 further moves. DFT took a few steps in 6 trials, and went on to relax 2. The search was for the whole molecule, and didn't look for its reactions, whose products may lie much lower. Starts were put in contact, so a barrier may lie between the gas and a structure here.", "known_errors": "Against 25 measured energies of small molecules on bare MgO, TiO₂ and ZnO, r²SCAN+rVV10 passed our check. It missed them by 0.12 eV on average (20% of their mean), always binding too strongly, and changes between like cases by 0.08 eV (23%). The other methods' errors in the energies were 9% in rev-vdW-DF2, 17% in RPBE-D3, 24% in HSE06-D3 and 19% in ωB97M-V. None of those adsorbates had B or Cl, so this case counts as unchecked. In 76 adsorptions of molecules on silicon and, less often, its oxide and nitride, mostly weak ones, the mean differences from our values corrected to CCSD(T) were 8% (0.05 eV) for r²SCAN+rVV10, 10% for rev-vdW-DF2, 12% for ωB97M-V, 15% for RPBE-D3 and 17% for HSE06-D3. In 70 random cases, two searches that were at least as thorough as this one differed by over 0.05 eV in five (by up to 1.2 eV, or about 50%), and in a sixth only one of them found a minimum with the molecule whole. So a lower structure is missed in a few per cent or more. In 25 cases, 1.3 to 2 times the area moved the energy by 0.02 eV on average (1%), and 0.19 at most. In 27 cases on nine crystalline faces, a slab half as thick again moved it by 0.01 eV on average (1%) and 0.08 at most, but on rutile TiO₂(110) the thickness moved it by up to 0.3 eV (12%).", "adsorption_energy_eV": {"r²SCAN+rVV10": -2.27, "rev-vdW-DF2": -1.98, "RPBE-D3": -2.05, "HSE06-D3": -2.57, "ωB97M-V": -2.32}, "agreement": "The 5 functionals agree on the sign. They span 0.59 eV, or 26% of r²SCAN+rVV10's value.", "in_r²SCAN+rVV10": {"geometry": {"about": "A bond here is a distance within 0.4 Å of the sum of two covalent radii, or 0.3 Å with H.", "binding": "Its B is bonded to 1 O of the surface; 3 of its Cl are each bonded to 1 Mg of the surface. Within the slab 1 Mg–O bond opened.", "bonds_to_the_surface": {"adsorbate B (which had bonds to 3 Cl) to surface O (which had bonds to 5 Mg)": {"ang": [1.42], "bond_index_ICOBI": [1.02]}, "adsorbate Cl (which had bonds to 1 B) to surface Mg (which had bonds to 5 O)": {"ang": [2.49, 2.71, 2.75], "bond_index_ICOBI": [0.12, 0.09, 0.09]}}, "height_of_its_lowest_B_over_the_outermost_Mg_and_O_ang": 1.91, "its_most_changed_bonds_free_and_adsorbed_ang": {"B–Cl": [[1.739, 1.922], [1.739, 1.89], [1.739, 1.887]]}, "angles_free_and_adsorbed_deg": {"at its bonded B": [[120.0, 120.0, 120.0], [104.8, 105.0, 110.5]]}, "largest_move_in_the_slab_but_for_H_ang": {"O": 0.49}, "shortest_distance_to_its_periodic_images_ang": 8.96}, "parts_of_the_energy_eV": {"straining_the_slab": 1.07, "straining_the_adsorbate": 2.25, "joining_the_two_in_those_shapes": -5.59}, "rVV10's_term_within_the_whole_eV": -0.33, "bader_charges_e": {"net_on_the_adsorbate's_atoms": -0.12, "at_its_closest_bonds_before_and_after": {"adsorbate B (which had bonds to 3 Cl)": [2.12, 2.15], "surface O (which had bonds to 5 Mg)": [-1.74, -1.73], "adsorbate Cl (which had bonds to 1 B)": [-0.71, -0.75], "surface Mg (which had bonds to 5 O)": [1.74, 1.75]}}, "dipole_of_the_free_adsorbate_debye": 0.0, "shift_of_the_vacuum_level_on_adsorption_eV": 0.99, "vibrations": {"about": "Harmonic and unscaled. The slab is fixed but for atoms bonded to the adsorbate (unless 6.5 or more times as heavy as their partner), so some modes are partly the slab's. The zero-point change is with all of it fixed. The adsorbed list has only modes with over 12% of their kinetic energy on the adsorbate, so it may lack the Mg–Cl stretching against the surface, in which mostly the slab's lighter atom moves. Modes against the surface are rough, and those under 100 cm⁻¹ aren't listed.", "free_per_cm": [956, 953, 471, 455, 254, 254], "adsorbed_per_cm": [1003, 699, 662, 511, 421, 395, 326, 308, 235, 215, 166, 146, 121], "change_of_zero_point_energy_on_adsorption_eV": 0.03}, "other_relaxed_structures": [{"binding": "Its B is bonded to 1 O of the surface; 2 of its Cl are each bonded to 1 Mg of the surface. Within the slab 1 Mg–O bond opened.", "closest_bonds": ["adsorbate B (which had bonds to 3 Cl) to surface O (which had bonds to 5 Mg), 1.42 Å", "adsorbate Cl (which had bonds to 1 B) to surface Mg (which had bonds to 5 O), 2.52 Å"], "energy_from_the_same_zero_eV": -2.26}], "structure": {"about": "In Å, from the slab's nearest atom, with z along the outward normal.", "cell_ang": [[11.866, 0.0, 0.0], [0.0, 11.866, 0.0], [0.0, 0.0, 25.0]], "adsorbate": ["B -0.10 -0.09 1.41", "Cl 1.55 -0.62 2.18", "Cl -0.68 1.54 2.16", "Cl -1.37 -1.39 2.03"], "nearest_atoms_of_the_slab": ["O 0.00 0.00 0.00", "Mg -1.55 -1.55 -0.45", "Mg -1.53 1.59 -0.41", "Mg 1.59 -1.53 -0.41", "Mg 1.58 1.58 -0.48", "O 2.99 0.04 -0.54", "O 0.04 2.99 -0.54", "O 0.04 -2.95 -0.52", "O -2.95 0.04 -0.52", "O -2.97 -2.97 -0.53", "O -2.96 3.02 -0.50", "O 3.02 -2.96 -0.50", "Mg 0.02 0.02 -2.70"]}}, "orbital_levels_from_the_vacuum_eV": {"about": "A thin slab's edges differ from a thick crystal's, and may be those of either face. An empty level within 1.2 eV of the vacuum is left out.", "r²SCAN+rVV10": {"clean_slab_over_the_whole_zone": {"highest_filled": -5.45, "lowest_empty": -1.36}, "free_adsorbate": {"highest_filled": -8.0, "lowest_empty": -2.4}, "with_the_adsorbate_on_the_mesh": {"highest_filled": -6.4, "lowest_empty": -2.23, "shares_of_those_on_the_adsorbate": [0.0, 0.01]}}, "HSE06": {"clean_slab_over_the_whole_zone": {"highest_filled": -6.1, "lowest_empty": -1.22}, "free_adsorbate": {"highest_filled": -8.71, "lowest_empty": -2.19}, "with_the_adsorbate_on_the_mesh": {"highest_filled": -7.11, "lowest_empty": -2.14, "shares_of_those_on_the_adsorbate": [0.0, 0.01]}}}, "runs_below": "They are those on the slab with its adsorbate, and any that ran out of memory. The references' had like inputs, and are left out with their warnings. The first steps were stopped after six on purpose, which the DFT code can call a failure.", "run_times": ["relaxations with a learned potential, and not DFT (100 atoms): 11 s on one shared H100.", "search for poses with the learned potential PET-MAD-S 1.6.0 and D3 (100 atoms): 681 s on 16 vCPUs (AMD EPYC).", "r²SCAN+rVV10 first steps from several poses in the DFT code, 2 runs (100 atoms): 190 to 305 s each on 8 vCPUs (AMD EPYC).", "r²SCAN+rVV10 relaxation (100 atoms): 38 s on 8 vCPUs (AMD EPYC).", "r²SCAN+rVV10 forces at displaced structures, for vibrations, in the DFT code (100 atoms): 1,390 s on 8 vCPUs (AMD EPYC).", "r²SCAN+rVV10 single point, 2 runs (100 atoms): 129 to 235 s each on 8 vCPUs (AMD EPYC).", "rev-vdW-DF2 and RPBE single points (100 atoms): 48 s on 8 vCPUs (AMD EPYC).", "HSE06 single point (100 atoms): 16 s on one H200.", "ωB97M-V single point (100 atoms): 24 s on one H200."]}